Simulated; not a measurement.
{"material": "MnB on β-Ga₂O₃(100)", "family": "contacts to zinc oxide and gallium oxide", "design": {"semiconductor": "beta-Ga2O3", "face": "(100)", "contact": "MnB"}, "method": "Our DFT code. The contact is strained by up to 7% to fit the semiconductor's face, in up to eight orientations. For each, the learned potential PET-MAD searches where the two crystals end and how their outer atoms lie. Cells are ranked by its interface energy plus its energy for straining 1 nm of the contact. The lowest four, of those within 0.4 J/m² of the lowest, are relaxed in r²SCAN with PAW at 480 eV. Each alternates semiconductor and contact, with no vacuum and two interfaces, which are searched separately. Unless the face is polar, its barrier is the mean of the two. The electrostatic potential in the semiconductor's middle places the bulk's HSE06 band edges against r²SCAN's Fermi level, and the result is the mean over the cells. A cell's k-mesh is shifted to leave out the zone's centre and its other high-symmetry points, so that r²SCAN's narrow gap holds the Fermi level back less. VASP supplied the edges' small steps from the k-mesh to the true extrema, and the valence edge's rise by spin–orbit coupling.", "check_against_measurements": {"summary": "This method failed its comparison with measurements on such contacts. Against published electron barriers of 28 contacts on ZnO and β-Ga₂O₃, it was 0.57 eV off (root mean square), and 0.28 eV too low on average. The difference between two contacts was 0.75 eV off, which is worse than the 0.25 eV of predicting none, as it makes barriers vary with the metal far more than measured ones do. Compounds and interface energies are unchecked. That comparison came before the search was made to favour stoichiometric faces, and a rerun of most of its cases was still worse than predicting none. The calculated gaps of ZnO and β-Ga₂O₃ are only 2.50 and 4.19 eV, against a measured 3.35 (as quoted in Allen's thesis, University of Canterbury, 2008) and 4.88 (as quoted by Mock et al., Physical Review B 96, 245205, 2017), so hole barriers are probably too low. So these values are this method's, and aren't known to be a real contact's.", "properties": {}}, "no_result": "3 of its 3 cells gave no result, as their electrons didn't reach self-consistency, their distances or energies were impossible, or their runs were lost.", "run_times": ["structure search with the learned potential PET-MAD, 4 runs (134 to 277 atoms): 690 to 2,204 s each on 16 vCPUs (AMD EPYC, Intel Xeon)."]}